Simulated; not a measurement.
{"formula": "NaCoIO6", "space_group": "P312", "property": "Bader charges", "method": {"name": "r²SCAN, with Bader's analysis of the density", "program": "our DFT code", "known_error": "In our tests on over 100 crystals, our DFT code's and VASP's mean charges of an element differed by 0.01 e in the median, and by about 0.3 e at most, in perchlorates, where our DFT code's match a calculation with all the electrons."}, "notes": ["Sites are numbered by element in the order of the structure's list, and are given only where an element's atoms differ by 0.05 e or more.", "A range is over the atoms of one site, which the magnetic order or its distortion makes unlike.", "A Bader charge is not an oxidation state: in a salt it's usually smaller, and in an alloy it also counts how the atoms share the space.", "Our own script averages the atoms' charges, and gives any maximum of the density on a bond between two like atoms of a non-metal or metalloid to those atoms.", "The values leave out spin–orbit coupling.", "The remaining notes are on the crystal's structure and ground state.", "r²SCAN can choose the wrong magnetic order, or give one to a crystal that really has none."], "caution": "The crystal's structure or ground state is in some doubt; see the notes after the results.", "structure": {"cell": {"a": 4.952, "c": 5.182}, "sites": [["Na", "1a", 0, 0, 0], ["Co", "1d", "1/3", "2/3", 0.5], ["I", "1f", "2/3", "1/3", 0.5], ["O", "6l", 0.0039, 0.3769, 0.7031]], "relaxed_in": "r²SCAN", "starting_structure": "a calculated one from the Alexandria database"}, "values": {"mean_charges_e": {"Na": 0.91, "Co": 1.67, "I": 3.56, "O": -1.02}, "charges_of_unlike_sites_e": {"O": {"from": -1.05, "to": -0.97}}, "mean_basin_volumes_Å3": {"Na": 8.6, "Co": 6.7, "I": 8.8, "O": 14.3}}, "ground_state": {"method": "r²SCAN", "program": "our DFT code", "energy_above_hull_meV_per_atom": 16, "magnetic_order": "ferromagnetic", "kind_of_order_is_decided_in_this_method": false}, "notes_on_the_results": {"notes": ["The remaining notes are on the crystal's structure and ground state.", "The magnetic order is undecided, since the lowest states are too close to rank with confidence.", "The gap depends on the order: in r²SCAN and on the same k-points, another state, with opposed spins and no net moment, has a gap that is 0.12 eV wider.", "A distortion to a lower symmetry strains the crystal by up to 0.6% and shifts atoms by up to 0.06 Å, which is averaged out in the structure that is given.", "Without a U, the gap in r²SCAN of a compound with moments on an open d shell can be several times too narrow."]}, "run_times": {"this_property": ["Our DFT code, r²SCAN single point with Bader charges (36 atoms, 100 k-points, spin-polarised): 3.3 min on 16 vCPUs (Intel Xeon)."]}}